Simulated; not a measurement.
{"formula": "KAgMgCl6", "space_group": "C2", "property": "electric field gradients and quadrupole couplings", "method": {"name": "r²SCAN+rVV10", "program": "dft", "known_error": "In our tests on 74 crystals, 83 quadrupole couplings of various elements lay typically 10% from the measured ones, and within 25% four times in five, though small ones can be far off."}, "notes": ["The gradients are for atoms at rest. Vzz is the tensor's principal value of largest size. A coupling is the size of eQVzz/h, for the isotope's tabulated quadrupole moment Q (Stone, IAEA, INDC(NDS)-0833, 2021). A site's number counts its element's sites in the structure's order."], "caution": "Some of these results are doubtful; see the notes after them.", "values": {"sites": {"K": {"Vzz_1e21_V_per_m2": -0.95, "asymmetry": 0.81, "isotope": "39K", "quadrupole_coupling_size_MHz": 1.39, "highest_NQR_line_MHz": 0.768}, "Ag": {"Vzz_1e21_V_per_m2": -16.3, "asymmetry": 0.0}, "Mg": {"Vzz_1e21_V_per_m2": -1.54, "asymmetry": 0.83, "isotope": "25Mg", "quadrupole_coupling_size_MHz": 7.39, "highest_NQR_line_MHz": 2.01}, "Cl1": {"Vzz_1e21_V_per_m2": 24.1, "asymmetry": 0.26, "Vzz_axis": "towards a neighbouring Ag", "isotope": "35Cl", "quadrupole_coupling_size_MHz": 47.7, "highest_NQR_line_MHz": 24.1}, "Cl2": {"Vzz_1e21_V_per_m2": 3.15, "asymmetry": 0.69, "Vzz_axis": "at 15° to its shortest bond (to Mg)", "isotope": "35Cl", "quadrupole_coupling_size_MHz": 6.23, "highest_NQR_line_MHz": 3.35}, "Cl3": {"Vzz_1e21_V_per_m2": 23.0, "asymmetry": 0.42, "Vzz_axis": "towards a neighbouring Ag", "isotope": "35Cl", "quadrupole_coupling_size_MHz": 45.4, "highest_NQR_line_MHz": 23.4}}}, "structure": {"cell": {"a": 6.871, "b": 10.385, "c": 6.87, "beta": 95.68}, "sites": [["K", "2a", 0, 0, 0], ["Ag", "2b", 0, 0.3158, 0.5], ["Mg", "2b", 0, 0.6714, 0.5], ["Cl", "4c", 0.1289, 0.481, 0.7057], ["Cl", "4c", 0.1767, 0.7928, 0.7505], ["Cl", "4c", 0.1877, 0.1606, 0.6842]], "relaxed_in": "r²SCAN+rVV10", "starting_structure": "a calculated one from the Alexandria database"}, "ground_state": {"method": "r²SCAN+rVV10", "program": "dft", "energy_above_hull_meV_per_atom": 84, "magnetic_order": "none"}, "notes_on_the_results": {"notes": ["By Löwdin's projections, Cl1's p orbital along the axis of Vzz holds 1.57 electrons, and the two across it 1.95 each on average; Cl2's p orbital along the axis of Vzz holds 1.88 electrons, and the two across it 1.92 each on average; Cl3's p orbital along the axis of Vzz holds 1.59 electrons, and the two across it 1.96 each on average. These counts move charge from anions to cations, so they compare only between sites with like neighbours, and to about 0.03 electron. In our tests such counts followed large changes of a gradient, but not always those of about 10%.", "Where the asymmetry is near 1, Vzz's sign and axis say little.", "The remaining notes are on the crystal's structure and ground state.", "At its size, the gap in r²SCAN+rVV10 is typically 20 to 40% too narrow, by our tests, and can be under half the real one."]}, "run_times": {"this_property": ["r²SCAN+rVV10 single point with electric field gradients (9 atoms, 180 k-points): 13 s on 16 vCPUs (Intel Xeon).", "r²SCAN+rVV10 single point (9 atoms, 180 k-points): 8 s on 16 vCPUs (AMD EPYC).", "Together these used 5.6 vCPU-minutes."]}}